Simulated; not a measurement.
{"formula": "Sr2Ag3US6", "space_group": "C2/m", "property": "refractive index and optical absorption", "method": {"name": "r²SCAN by independent particles, moved to HSE06's gap, without excitons, local fields, phonons or spin–orbit coupling", "program": "dft", "known_error": "We have no test on magnets, and in our tests on 54 other crystals with direct gaps over 1.2 eV, it missed the refractive index measured below the gap by 3% on average."}, "notes": ["In a magnet one shift for all transitions is crude, and those within an ion's own shell, which colour many such crystals, are missing. With uranium, spin–orbit coupling could lower the edge by anything from almost nothing to about 1.2 eV, and no value from this spectrum is corrected for that. If p, d or f levels of uranium form a band edge, spin–orbit coupling mixes them, which can brighten a weak or forbidden transition, though not one that parity forbids, and can shrink the spread between polarisations. r²SCAN misplaces the f levels of uranium, so the transitions from or to them are unreliable.", "Spin–orbit coupling, which is left out, splits a partly filled f shell, and may change the gap and this spectrum markedly.", "The onsets share the error of HSE06's gap. We have no test on such magnets, and in our tests on four magnetic dioxides of actinides HSE06 missed the measured gap by 0.3 eV on average.", "The remaining notes are on the crystal's structure and ground state.", "A partly filled 5f shell has several states in r²SCAN, and a calculation can end in one that is up to 0.1 eV per atom above the lowest, with another gap and another ranking of the magnetic orders.", "The ground state's moments on uranium are the spins alone, without the orbital moments that spin–orbit coupling brings. The real moments on uranium, and their order, may be quite different, or they may vanish.", "r²SCAN puts the filled 5f levels of uranium too high and the empty ones too low, so the real gap may be much wider than r²SCAN's.", "r²SCAN can choose the wrong magnetic order, or give one to a crystal that really has none."], "caution": "Some of these results are doubtful; see the notes after them.", "structure": {"cell": {"a": 7.165, "b": 13.109, "c": 6.315, "beta": 107.3}, "sites": [["Ag", "2a", 0, 0, 0], ["Ag", "4g", 0, 0.3753, 0], ["Sr", "4h", 0, 0.174, 0.5], ["U", "2d", 0, 0.5, 0.5], ["S", "4i", 0.2412, 0, 0.7208], ["S", "8j", 0.2158, 0.3532, 0.7524]], "relaxed_in": "r²SCAN", "starting_structure": "a calculated one from the Alexandria database"}, "values": {"refractive_index_at_long_wavelengths": 2.54, "electronic_permittivity": 6.44, "refractive_index_at_589_nm": 3.08, "refractive_index_at_589_nm_by_polarisation": {"at 4° from b": 2.87, "nearly perpendicular to the bc plane": 2.98, "at 5° from c": 3.37}, "birefringence_at_long_wavelengths": 0.161, "birefringence_at_589_nm": 0.504, "abbe_number": null, "onset_of_direct_absorption_at_1_per_μm_eV": 2.04, "onset_above_band_gap_eV": 0.11, "onset_of_direct_absorption_at_10_per_μm_eV": 2.41, "direct_absorption_at_589_nm_per_μm": 3.1, "efficiency_of_an_ideal_solar_cell_0.5_μm_thick_by_direct_absorption_percent": 20.8}, "ground_state": {"method": "r²SCAN", "program": "dft", "energy_above_hull_meV_per_atom": 7, "magnetic_order": "antiferromagnetic"}, "notes_on_the_results": {"notes": ["Every transition is moved up by 0.77 eV, which makes the least direct gap 1.97 eV, as in HSE06. The band gap in HSE06 is 1.93 eV, and without phonons nothing is absorbed between the two.", "The transition across r²SCAN's least direct gap is weak: its Kane energy 2|p|²/m is 0.03 eV, as a mean over polarisations. The first transition at that point whose mean Kane energy is 1 eV or more lies 2.97 eV higher.", "Some polarisation reaches 1 per μm at 2.02 eV, and at 2.18 eV all of them do, a spread of 0.16 eV. The first polarisation lies at 37° from c and the last at 7° from a, 84° apart.", "Up to 9 eV, the mean ε₂, smoothed by 0.1 eV, has peaks of 4.1 at 2.8 eV and 7.1 at 7.1 eV.", "Light of 589 nm lies above the direct gap, so the index there is the real part of a complex one, which we haven't tested and which can change fast with the wavelength. The mean index rises by 0.1605 from 656 to 486 nm, for an Abbe number of 12.9, which doesn't count, since the crystal absorbs at or near those wavelengths.", "Sunlight (AM1.5G) offers 16.1 mA/cm² above the band gap of 1.93 eV, of which a film 500 nm thick on a mirror, with no reflection at its front, absorbs 13.8. With only the radiative loss of a perfect absorber with that gap, a film's efficiency would be 20.8%."]}, "run_times": {"this_property": ["HSE06 single point with band energies, 2 runs (24 atoms, 18 k-points, bands at 7 k-points, spin-polarised): 12 to 13 min each on 32 vCPUs (Intel Xeon).", "PBEsol+U single point, 2 runs (24 atoms, 6 k-points, spin-polarised): 38 to 50 s each on 4 vCPUs (Intel Xeon).", "PBEsol+U search for the lowest filling of the orbitals (24 atoms, 6 k-points, spin-polarised, light settings): 48 s on 4 vCPUs (Intel Xeon).", "r²SCAN single point with independent-particle optics, 2 runs (24 atoms, 96 k-points, spin-polarised): 3.6 min (1 k-point for the optics, 79 empty bands) and 1.8 h (149 empty bands, k·p interpolation between the k-points) on 16 vCPUs (Intel Xeon).", "Together these used 42 vCPU-hours."]}}